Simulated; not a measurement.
{"formula": "La6Ga2NF", "space_group": "Fm-3m", "property": "plasma frequency and Fermi velocity", "method": {"name": "r²SCAN+rVV10", "program": "The DFT code and BoltzTraP2 26.3.1", "known_error": "In our tests on 28 metals, its plasma frequencies missed the measured ones by 13% in the median and were mostly too high, most of all in the magnets Fe and FeSn, at 1.7 and 2.6 times the measured."}, "notes": ["BoltzTraP2 interpolated the bands from 220 irreducible k-points. The sums over the Fermi surface are at 300 K, without spin–orbit coupling. The plasma frequency is Drude's, unscreened. All electrons are taken to have one mean free path λ, which isn't calculated. Correlations that make electrons heavier are left out."], "structure": {"cell": {"a": 10.054}, "sites": [["La", "24e", 0.2439, 0, 0], ["Ga", "8c", 0.25, 0.25, 0.25], ["N", "4a", 0, 0, 0], ["F", "4b", 0.5, 0.5, 0.5]], "relaxed_in": "r²SCAN+rVV10", "starting_structure": "a calculated one from the Alexandria database"}, "values": {"plasma_frequency_eV": 3.35, "rms_fermi_velocity_1e5_m_per_s": 4.5, "resistivity_times_mean_free_path_1e-16_ohm_m2": 20.7}, "ground_state": {"method": "r²SCAN+rVV10", "program": "dft", "energy_above_hull_meV_per_atom": 56, "magnetic_order": "none"}, "notes_on_the_results": {"notes": ["On their own k-mesh, these sums have 0.54 states per eV and atom at the Fermi level."]}, "run_times": {"this_property": ["r²SCAN+rVV10 single point with band energies (10 atoms, 6×6×6 k-mesh, bands at 20 k-points): 21 s on 4 vCPUs (Intel Xeon).", "r²SCAN+rVV10 single point with band energies, 6 runs (10 atoms, 6×6×6 k-mesh): from 8 s (bands at 45 k-points) to 35 s (bands at 320 k-points) on 16 vCPUs (Intel Xeon), summing to 1.9 min.", "BoltzTraP2, band interpolation and Boltzmann transport, 4 runs (10 atoms): from 3 s (7 bands, 84 irreducible k-points) to 5 s (6 bands, 20 irreducible k-points) on 4 vCPUs (AMD EPYC), summing to 16 s.", "Together these used 33 vCPU-minutes."]}}